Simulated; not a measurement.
{"formula": "NbWRh6", "space_group": "P-6m2", "property": "plasma frequency and Fermi velocity", "method": {"name": "r²SCAN", "program": "The DFT code and BoltzTraP2 26.3.1", "known_error": "In our tests on 28 metals, its plasma frequencies missed the measured ones by 13% in the median and were mostly too high, most of all in the magnets Fe and FeSn, at 1.7 and 2.6 times the measured."}, "notes": ["BoltzTraP2 interpolated the bands from 2376 irreducible k-points. The sums over the Fermi surface are at 300 K, without spin–orbit coupling. The plasma frequency is Drude's, unscreened. All electrons are taken to have one mean free path λ, which isn't calculated. Correlations that make electrons heavier are left out."], "values": {"plasma_frequency_eV": 4.85, "rms_fermi_velocity_1e5_m_per_s": 4.49, "resistivity_times_mean_free_path_1e-16_ohm_m2": 10.3, "lowest_plasma_frequency_eV": 4.73, "highest_plasma_frequency_eV": 5.08, "resistivity_times_mean_free_path_along_best_axis_1e-16_ohm_m2": 8.69, "resistivity_times_mean_free_path_along_worst_axis_1e-16_ohm_m2": 11.3}, "structure": {"cell": {"a": 5.483, "c": 4.373}, "sites": [["Nb", "1a", 0, 0, 0], ["W", "1d", "1/3", "2/3", 0.5], ["Rh", "3j", 0.5, 0.5, 0], ["Rh", "3k", 0.8308, 0.1692, 0.5]], "relaxed_in": "r²SCAN", "starting_structure": "a calculated one from the Open Quantum Materials Database"}, "ground_state": {"method": "r²SCAN", "program": "dft", "energy_above_hull_meV_per_atom": 0, "magnetic_order": "none"}, "notes_on_the_results": {"notes": ["The plasma frequency is 4.73 eV in the ab plane and 5.08 along c, with a root mean square of 4.85. On their own k-mesh, these sums have 0.63 states per eV and atom at the Fermi level.", "The resistivity times λ is 11.3 × 10⁻¹⁶ Ω m² in the ab plane and 8.69 along c, with a harmonic mean of 10.3."]}, "run_times": {"this_property": ["r²SCAN single point with band energies, 2 runs (8 atoms, 441 k-points): 19 s (bands at 72 k-points) and 27 s (bands at 152 k-points) on 4 vCPUs (AMD EPYC).", "r²SCAN single point with band energies, 8 runs (8 atoms, 441 k-points): from 14 s (bands at 363 k-points) to 26 s (bands at 976 k-points) on 16 vCPUs (AMD EPYC), summing to 2.5 min.", "BoltzTraP2, band interpolation and Boltzmann transport, 5 runs (8 atoms): from 7 s (8 bands, 72 irreducible k-points) to 51 s (9 bands, 2,376 irreducible k-points) on 4 vCPUs (Intel Xeon), summing to 89 s.", "Together these used 48 vCPU-minutes."]}}